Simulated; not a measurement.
{"formula": "Li4Yb(BO3)2", "space_group": "Pnnm", "property": "relaxed structure and formation energy", "method": {"name": "r²SCAN", "program": "dft", "known_error": "On oxides and halides in our tests, it missed measured formation enthalpies by 0.07 eV per atom and volumes by 1% on average. Its competing phases and elements may have used any of our builds. Put on one zero, their energies agreed within 0.13 meV per atom in nine of ten, but about one magnetic run in fifty ended in another state."}, "notes": ["A learned potential took the relaxation's first steps, and DFT finished it. No distortion of lower symmetry was looked for, except any that an order of spins or orbitals brings, so the crystal may be unstable against one.", "The values with spin–orbit coupling rest on a further run, with no atom moved. All the others leave it out.", "The hull is built from a list of measured and predicted phases of these elements, in the same method. Most of those were relaxed by a learned potential and then loosely by DFT, which in a few left the potential's cell as it was.", "A label such as Li1 counts that element's sites, in the structure's order.", "The formation energy is relative to bcc Li, fcc Yb, α-rhombohedral B and O₂ molecules.", "Our list of phases has no other structure of this formula, so none was compared.", "r²SCAN binds trivalent Yb too weakly, by about 0.6 eV for each Yb atom beyond its usual error, and divalent YbCl₂ by 0.4, in our tests against measurement."], "caution": "Some of these results are doubtful; see the notes after them.", "values": {"formation_energy_eV_per_atom": -2.594, "energy_above_hull_meV_per_atom": 19, "cohesive_energy_eV_per_atom": 5.5, "band_gap_eV": 0.0, "states_at_fermi_level_per_eV_per_atom": null, "unenhanced_sommerfeld_coefficient_mJ_per_K2_per_mol_of_atoms": null, "density_g_per_cm3": 4.06, "volume_Å3_per_atom": 10.01, "magnetic_order": "none", "formation_energy_with_spin_orbit_eV_per_atom": -2.588, "band_gap_with_spin_orbit_eV": 0.0, "states_at_fermi_level_with_spin_orbit_per_eV_per_atom": null, "dimensions_of_bonding": 3, "is_polar": false, "nearest_neighbours_Å": {"B–O": 1.38, "Li–O": 1.92, "Yb–O": 2.34}, "neighbours": {"Li1": "5 O at 2.00 to 2.20 Å [distorted LiO₅ trigonal bipyramid]", "Li2": "4 O (2 at 1.92, 1 at 1.95 and 1 at 1.96 Å) [LiO₄, with angles of 75, 106, 112 and 130°]", "Yb": "6 O (4 at 2.34 and 2 at 2.43 Å) [YbO₆ octahedron, angles 81 to 99°; 2 more O at 3.26 Å]", "B": "3 O (1 at 1.38 and 2 at 1.39 Å)", "O1": "1 B at 1.38 Å and 4 Li (2 at 1.92, 1 at 2.00 and 1 at 2.15 Å)", "O2": "1 B at 1.39 Å, 3 Li (1 at 1.95 and 2 at 2.04 Å) and 1 Yb at 2.43 Å", "O3": "1 B at 1.39 Å, 2 Li at 1.96 and 2.20 Å and 2 Yb at 2.34 Å"}, "shortest_distances_of_other_pairs_Å": {"Li–B": 2.26, "Li–Li": 2.55, "Li–Yb": 3.23, "Yb–Yb": 3.49}, "lowest_mixture_of_other_formulas": [{"formula": "Li3BO3", "space_group": "P2_1/c", "share_of_atoms": 0.714, "formation_energy_eV_per_atom": -2.42, "structure_is_from": "the Materials Project"}, {"formula": "Yb5O(BO3)3", "space_group": "Cm", "share_of_atoms": 0.274, "formation_energy_eV_per_atom": -3.158, "structure_is_by_analogy": true}, {"formula": "LiBO2", "space_group": "I-42d", "share_of_atoms": 0.006, "formation_energy_eV_per_atom": -2.562, "structure_is_from": "the Materials Project"}, {"formula": "YbB6", "space_group": "Pm-3m", "share_of_atoms": 0.005, "formation_energy_eV_per_atom": -0.491, "structure_is_from": "the Materials Project"}], "energy_above_that_mixture_meV_per_atom": 19}, "structure": {"cell": {"a": 8.085, "b": 9.208, "c": 3.494}, "sites": [["Li", "4g", 0.1681, 0.4521, 0], ["Li", "4g", 0.4862, 0.802, 0], ["Yb", "2a", 0, 0, 0], ["B", "4g", 0.2272, 0.7106, 0], ["O", "4g", 0.0708, 0.6515, 0], ["O", "4g", 0.2543, 0.8592, 0], ["O", "4g", 0.3634, 0.6189, 0]], "relaxed_in": "r²SCAN", "before_relaxation": {"source": "a guess, made by putting other elements into another crystal's structure, and relaxing or resizing it with learned potentials", "space_group": "Pnnm", "cell": {"a": 8.069, "b": 9.211, "c": 3.477}, "sites": [["Li", "4g", 0.1669, 0.4531, 0], ["Li", "4g", 0.485, 0.7996, 0], ["Yb", "2a", 0, 0, 0], ["B", "4g", 0.225, 0.7109, 0], ["O", "4g", 0.0672, 0.6535, 0], ["O", "4g", 0.254, 0.8589, 0], ["O", "4g", 0.3605, 0.617, 0]]}}, "notes_on_the_results": {"notes": ["Through its 5 O, Li1 shares edges with 3 Li, 2 Yb and 1 B, and corners with 5 Li (Li–O–Li 110 to 165°) and 3 B. Through its 4 O, Li2 shares edges with 2 Li and 1 B, and corners with 5 Li (Li–O–Li 110 to 165°), 3 Yb and 2 B. Through its 6 O, Yb shares edges with 4 Li and 2 Yb, and corners with 6 Li and 6 B. Through its 3 O, B shares edges with 2 Li, and corners with 5 Li and 3 Yb.", "The relaxed crystal is itself among the listed phases, one built by analogy with a form of Li₄CaB₂O₆.", "No moments survive from a start with parallel spins.", "Any gap is under 0.05 eV, as the valence and conduction bands touch or nearly do. r²SCAN puts ytterbium's filled 4f states too high, which often closes a gap. In that functional the crystal's electrons nearly fill whole bands, so the real one may well be a semiconductor.", "With spin–orbit coupling it has no gap, as the valence and conduction bands touch. Without it there is none, as they touch.", "No value is given for the states at the Fermi level or the Sommerfeld coefficient, since the states vary too steeply with energy there for an average to describe them."]}, "run_times": {"relaxation_and_ground_state": ["The learned potential PET-MAD, first guess at the structure, which DFT may not use (26 atoms): 14 s on 4 vCPUs (AMD EPYC).", "r²SCAN single point, 2 runs (26 atoms): 18 s (84 k-points, light settings) and 31 s (40 k-points, spin-polarised) on 4 vCPUs (Intel Xeon).", "r²SCAN single point, 2 runs (26 atoms): 8 s (360 k-points) and 9 s (84 k-points, spin-polarised, light settings) on 16 vCPUs.", "r²SCAN relaxation (26 atoms, 144 k-points, 7 steps): 26 s on 16 vCPUs (Intel Xeon).", "r²SCAN single point with band energies, 4 runs (26 atoms, 192 k-points): from 11 s (bands at 10 k-points) to 16 s (bands at 178 k-points) on 16 vCPUs, summing to 53 s.", "r²SCAN single point with density of states (26 atoms, 108 k-points, 864-point k-mesh for the density of states): 10 s on 16 vCPUs (AMD EPYC).", "r²SCAN+SOC single point with density of states (26 atoms, 108 k-points, 864-point k-mesh for the density of states): 8.4 min on 16 vCPUs (Intel Xeon).", "r²SCAN+SOC single point with band energies (26 atoms, 108 k-points, bands at 16 k-points): 12 s on 16 vCPUs (AMD EPYC).", "Together these used 2.8 vCPU-hours."]}}